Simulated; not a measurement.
{"formula": "Zr4PtZn3", "space_group": "Pmm2", "property": "orbital make-up of the electronic states", "method": {"name": "r²SCAN, with Löwdin's projections of the states", "program": "our DFT code", "known_error": "In our tests on 61 crystals, our DFT code and VASP agreed within 0.05 eV on a centre and 1 point on a share nine times in ten, but another choice of orbitals often changes a share by 10 to 60% of itself, and typically moves a centre by 0.1 eV, or by 0.3 for an early metal's d and 0.7 for a metal's p."}, "notes": ["Our DFT code projects the states on free atoms' orbitals, made orthogonal by Löwdin's method, and our own script averages over energy, so counts and shares are approximate.", "A shell's centre is the mean energy of the middle 80% of its filled states, over all its element's atoms, and its marks are the means around their 10% and 90% points. Its count includes its share of the bonds, so a formally empty shell has one too.", "In our tests against measurement (in arXiv:1505.05245 and arXiv:2007.11150), r²SCAN put the d states of Zn and Cd 1.6 to 3.2 eV too high.", "Energies are from the Fermi level, and states are counted down to −12 eV, or −17 for Zr 4d and Zn 3d. A shell may have gaps between its marks, so its centre is a mean and needn't be a level. Weight in a distant band can pull a mark far out, and the centre too.", "Densities of states are of both spins, and are converged to about 5%, except beside narrow peaks and in dips. Those at the Fermi level are averaged over about 0.1 eV, so beside a steep edge they take in its tail.", "The rest of the states lies in shells that aren't named, such as most elements' outer s, or in no orbital, as between the atoms. Most metals' empty p shells aren't projected on, so their neighbours' counts and shares take in part of that weight.", "These states are calculated without spin–orbit coupling, which would split Pt 5d."], "structure": {"cell": {"a": 3.425, "b": 4.195, "c": 10.538}, "sites": [["Zr", "1a", 0, 0, 0], ["Zr", "1b", 0, 0.5, 0.3104], ["Zr", "1c", 0.5, 0, 0.505], ["Zr", "1d", 0.5, 0.5, 0.8008], ["Pt", "1a", 0, 0, 0.7335], ["Zn", "1b", 0, 0.5, 0.5764], ["Zn", "1c", 0.5, 0, 0.2262], ["Zn", "1d", 0.5, 0.5, 0.0797]], "relaxed_in": "r²SCAN", "starting_structure": "a calculated one from the Alexandria database"}, "values": {"filled_shells": {"Zr 4d": {"electrons_per_atom": 3.3, "centre_eV": -1.73, "lower_mark_eV": -5.0, "upper_mark_eV": -0.2}, "Pt 5d": {"electrons_per_atom": 8.9, "centre_eV": -4.19, "lower_mark_eV": -5.2, "upper_mark_eV": -2.8}, "Zn 3d": {"electrons_per_atom": 9.9, "centre_eV": -7.25, "lower_mark_eV": -7.5, "upper_mark_eV": -6.8}}, "states_at_the_fermi_level_per_eV_per_atom": 0.75, "mean_states_per_eV_per_atom_in_ranges_from_the_fermi_level": {"−1.5 to 0 eV": 0.83, "−0.3 to 0 eV": 0.91, "0 to 0.3 eV": 0.86, "0 to 1.5 eV": 0.74}, "shares_at_the_fermi_level_percent": {"Zr 4d": 74, "Pt 5d": 4, "Zn 3d": 1, "the rest": 21}, "states_at_the_fermi_level_per_eV_per_atom_of_its_element": {"Zr 4d": 1.11, "Pt 5d": 0.22, "Zn 3d": 0.022}}, "ground_state": {"method": "r²SCAN", "program": "our DFT code", "energy_above_hull_meV_per_atom": 62, "magnetic_order": "none"}, "notes_on_the_results": {"notes": ["Within 1.5 eV of the Fermi level the density of states, per eV and atom and averaged over about 0.1 eV, is highest (1.12) at −0.30 eV. It stays above half of that from −1.78 to +1.43 eV, which reaches beyond those 1.5 eV. Within 1.5 eV of the Fermi level it is lowest (0.52) at the upper end of that range."]}, "run_times": {"this_property": ["Our DFT code, r²SCAN single point with density of states (8 atoms, 360 k-points, 2,128-point k-mesh for the density of states): 40 s on 16 vCPUs (AMD EPYC)."]}}